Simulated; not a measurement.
{"material": "amorphous Al₀.₆Pr₀.₄O₁.₅ on 4H-SiC", "family": "amorphous insulators on GaN and silicon carbide", "design": {"channel": "4H-SiC", "host": "Al", "guest": "Pr", "share": 0.4, "nitrogen": 0}, "what": "one periodic stack of amorphous Al₀.₆Pr₀.₄O₁.₅ and 4H-SiC(0001), with two interfaces", "formula": "Al24Pr16C120H24O72Si120", "method": "Quenched from the melt with the learned potential PET-MAD, and partly relaxed in r²SCAN (our DFT code) with the channel's inner planes held. The barriers use this stack's line-up, HSE06 edges for the channel, and dielectric-dependent PBE0 edges for the vibrating glass. The channel is two mirrored halves, whose backs are capped with hydrogen and face each other across a gap.", "check_against_measurements": {"summary": "Barriers for holes were compared with 18 photoemission values from three groups, mostly of simple oxides on GaN. A change of insulator within one group's values was 0.63 eV off, against 1.03 eV for predicting no change, but among the metal oxides alone it was hardly better than predicting no change. Barriers for electrons failed the same check (1.6 eV off, no better than no change), and oxynitrides, the interface's own dipole and the other properties are unchecked.", "properties": {"barrier for holes": {"bar": "missed, with an error in a change of 0.63 eV, where 0.5 was allowed and predicting no change gives 1.03", "least_change_taken_as_resolved": "0.65 eV"}}, "failed": {"barrier for electrons": "an error in a change of 1.63 eV, against a bar of 0.50 and 1.60 for predicting no change"}}, "known_limit": "Against 12 measured cases on GaN and SiC, ten of this method's conduction edges were within about 0.8 eV, as often high as low. MgO's was about 3 eV too low, and that of an oxide of Al and Ti 1.5 eV too high. So a change in the barrier for electrons between insulators was no better than predicting none. Where our DFT code holds a lanthanide's 4f shell in the core, it uses pslibrary's PAW files with an added f projector. That projector was set by agreement with VASP, so a repeat in VASP isn't wholly independent.", "caveats": ["The learned potential treated Pr as La. DFT has Pr with its 4f shell in the core, so the edges leave out any 4f levels.", "By our own rule, a cell is partly crystallised if its cations' strongest Bragg peak is over half a perfect crystal's. Glassy ones have 0.15 to 0.4 of it, and some lie between.", "The hybrid's gaps of these glasses can miss those of real films by about 2 eV either way. Silica's is 9.9 eV against a measured 8.9 (Afanas'ev and Stesmans, 2000), and MgO's barriers on GaN are 2.3 eV for holes and 0.1 for electrons, against a measured 1.2 and 2.8 (Supardan and colleagues, 2019)."], "against_photoemission": "This very pair wasn't compared. In the check's Al₂O₃ on 4H-SiC, the insulator's conduction edge over the channel's valence edge is 0.82 eV below one group's measured value, and the barrier for holes is 0.71 eV above one group's measured value. This design may miss by another amount.", "quench_ps": 13.8, "partly_crystallised": false, "strongest_bragg_peak_of_the_cations": 0.21, "barriers_ev": {"electrons": 0.925, "holes": 2.119}, "r2scan_gap_at_one_k_point_ev": 2.968, "largest_force_left_ev_angstrom": 0.036, "structure_from_learned_potential": {"lattice_angstrom": [[9.228, 5.328, 0.0], [-9.228, 5.328, 0.0], [0.0, 0.0, 45.77]], "sites_fractional": [["Si", 0.0089, 0.5061, 0.599], ["Si", 0.1705, 0.8392, 0.5996], ["Si", 0.0031, 0.011, 0.5997], ["Si", 0.1738, 0.3387, 0.5985], ["Si", 0.3369, 0.6704, 0.5983], ["Si", 0.3357, 0.171, 0.5998], ["Si", 0.5062, 0.4999, 0.6001], ["Si", 0.6651, 0.8342, 0.5975], ["Si", 0.5008, 0.9986, 0.5959], ["Si", 0.6639, 0.3312, 0.5971], ["Si", 0.8385, 0.6687, 0.6018], ["Si", 0.8335, 0.1758, 0.5983], ["C", 0.17, 0.6716, 0.585], ["C", 0.3347, 0.0039, 0.5853], ["C", 0.17, 0.1703, 0.585], ["C", 0.3397, 0.5047, 0.5857], ["C", 0.5001, 0.8327, 0.5832], ["C", 0.5002, 0.334, 0.5841], ["C", 0.6724, 0.6687, 0.5862], ["C", 0.8339, 0.0058, 0.586], ["C", 0.6672, 0.1678, 0.5834], ["C", 0.837, 0.5018, 0.5868], ["C", 0.0015, 0.839, 0.5872], ["C", 0.0043, 0.3377, 0.5853], ["Si", 0.1671, 0.6675, 0.5437], ["Si", 0.333, 0.0009, 0.5438], ["Si", 0.1674, 0.167, 0.5438], ["Si", 0.3348, 0.5009, 0.5441], ["Si", 0.4996, 0.8326, 0.5428], ["Si", 0.4994, 0.3331, 0.5435], ["Si", 0.6679, 0.6665, 0.5444], ["Si", 0.8336, 0.0012, 0.544], ["Si", 0.6668, 0.1668, 0.5429], ["Si", 0.8341, 0.5009, 0.5443], ["Si", 0.9998, 0.8343, 0.5447], ["Si", 0.0006, 0.3341, 0.5437], ["C", 0.1667, 0.5, 0.5301], ["C", 0.3333, 0.8333, 0.5301], ["C", 0.1667, 1.0, 0.5301], ["C", 0.3333, 0.3333, 0.5301], ["C", 0.5, 0.6667, 0.5301], ["C", 0.5, 0.1667, 0.5301], ["C", 0.6667, 0.5, 0.5301], ["C", 0.8333, 0.8333, 0.5301], ["C", 0.6667, 1.0, 0.5301], ["C", 0.8333, 0.3333, 0.5301], ["C", 0.0, 0.6667, 0.5301], ["C", 0.0, 0.1667, 0.5301], ["Si", 0.1667, 0.5, 0.4887], ["Si", 0.3333, 0.8333, 0.4887], ["Si", 0.1667, 1.0, 0.4887], ["Si", 0.3333, 0.3333, 0.4887], ["Si", 0.5, 0.6667, 0.4887], ["Si", 0.5, 0.1667, 0.4887], ["Si", 0.6667, 0.5, 0.4887], ["Si", 0.8333, 0.8333, 0.4887], ["Si", 0.6667, 1.0, 0.4887], ["Si", 0.8333, 0.3333, 0.4887], ["Si", 0.0, 0.6667, 0.4887], ["Si", 0.0, 0.1667, 0.4887], ["C", 0.1667, 0.6667, 0.4749], ["C", 0.3333, 0.0, 0.4749], ["C", 0.1667, 0.1667, 0.4749], ["C", 0.3333, 0.5, 0.4749], ["C", 0.5, 0.8333, 0.4749], ["C", 0.5, 0.3333, 0.4749], ["C", 0.6667, 0.6667, 0.4749], ["C", 0.8333, 0.0, 0.4749], ["C", 0.6667, 0.1667, 0.4749], ["C", 0.8333, 0.5, 0.4749], ["C", 0.0, 0.8333, 0.4749], ["C", 0.0, 0.3333, 0.4749], ["Si", 0.1667, 0.6667, 0.4337], ["Si", 0.3333, 0.0, 0.4337], ["Si", 0.1667, 0.1667, 0.4337], ["Si", 0.3333, 0.5, 0.4337], ["Si", 0.5, 0.8333, 0.4337], ["Si", 0.5, 0.3333, 0.4337], ["Si", 0.6667, 0.6667, 0.4337], ["Si", 0.8333, 0.0, 0.4337], ["Si", 0.6667, 0.1667, 0.4337], ["Si", 0.8333, 0.5, 0.4337], ["Si", 0.0, 0.8333, 0.4337], ["Si", 0.0, 0.3333, 0.4337], ["C", 1.0, 0.5, 0.4201], ["C", 0.1667, 0.8333, 0.4201], ["C", 0.0, 0.0, 0.4201], ["C", 0.1667, 0.3333, 0.4201], ["C", 0.3333, 0.6667, 0.4201], ["C", 0.3333, 0.1667, 0.4201], ["C", 0.5, 0.5, 0.4201], ["C", 0.6667, 0.8333, 0.4201], ["C", 0.5, 1.0, 0.4201], ["C", 0.6667, 0.3333, 0.4201], ["C", 0.8333, 0.6667, 0.4201], ["C", 0.8333, 0.1667, 0.4201], ["Si", 1.0, 0.5, 0.3787], ["Si", 0.1667, 0.8333, 0.3787], ["Si", 0.0, 0.0, 0.3787], ["Si", 0.1667, 0.3333, 0.3787], ["Si", 0.3333, 0.6667, 0.3787], ["Si", 0.3333, 0.1667, 0.3787], ["Si", 0.5, 0.5, 0.3787], ["Si", 0.6667, 0.8333, 0.3787], ["Si", 0.5, 1.0, 0.3787], ["Si", 0.6667, 0.3333, 0.3787], ["Si", 0.8333, 0.6667, 0.3787], ["Si", 0.8333, 0.1667, 0.3787], ["C", 0.1667, 0.6667, 0.3649], ["C", 0.3333, 0.0, 0.3649], ["C", 0.1667, 0.1667, 0.3649], ["C", 0.3333, 0.5, 0.3649], ["C", 0.5, 0.8333, 0.3649], ["C", 0.5, 0.3333, 0.3649], ["C", 0.6667, 0.6667, 0.3649], ["C", 0.8333, 0.0, 0.3649], ["C", 0.6667, 0.1667, 0.3649], ["C", 0.8333, 0.5, 0.3649], ["C", 0.0, 0.8333, 0.3649], ["C", 0.0, 0.3333, 0.3649], ["H", 0.1667, 0.6667, 0.3415], ["H", 0.3333, 0.0, 0.3415], ["H", 0.1667, 0.1667, 0.3415], ["H", 0.3333, 0.5, 0.3415], ["H", 0.5, 0.8333, 0.3415], ["H", 0.5, 0.3333, 0.3415], ["H", 0.6667, 0.6667, 0.3415], ["H", 0.8333, 0.0, 0.3415], ["H", 0.6667, 0.1667, 0.3415], ["H", 0.8333, 0.5, 0.3415], ["H", 0.0, 0.8333, 0.3415], ["H", 0.0, 0.3333, 0.3415], ["Si", 0.9998, 0.5008, 0.9991], ["Si", 0.169, 0.8346, 0.0], ["Si", 0.9998, 0.0036, 0.9997], ["Si", 0.1647, 0.3327, 0.9999], ["Si", 0.3395, 0.6721, 0.9988], ["Si", 0.3298, 0.1633, 0.0027], ["Si", 0.4973, 0.4968, 0.0], ["Si", 0.6681, 0.8327, 0.9996], ["Si", 0.5012, 0.0009, 0.0001], ["Si", 0.6624, 0.3327, 0.0008], ["Si", 0.8356, 0.6662, 0.9995], ["Si", 0.8299, 0.1673, 0.0017], ["C", 0.1685, 0.6668, 0.0126], ["C", 0.3337, 0.9985, 0.0143], ["C", 0.1647, 0.1675, 0.0144], ["C", 0.3321, 0.5011, 0.0125], ["C", 0.5026, 0.8348, 0.014], ["C", 0.4977, 0.3324, 0.0149], ["C", 0.6665, 0.6649, 0.0128], ["C", 0.8329, 0.0001, 0.0137], ["C", 0.6648, 0.1681, 0.0141], ["C", 0.8328, 0.4985, 0.0133], ["C", 0.0015, 0.8362, 0.0129], ["C", 0.9997, 0.3349, 0.0136], ["Si", 0.1671, 0.6666, 0.0546], ["Si", 0.3333, 0.9992, 0.0554], ["Si", 0.1659, 0.1668, 0.0554], ["Si", 0.333, 0.5004, 0.0546], ["Si", 0.5003, 0.8334, 0.055], ["Si", 0.5, 0.3336, 0.0556], ["Si", 0.6666, 0.6663, 0.0546], ["Si", 0.8332, 0.9996, 0.0551], ["Si", 0.6662, 0.1669, 0.0554], ["Si", 0.8333, 0.4996, 0.0549], ["Si", 0.0002, 0.8341, 0.0547], ["Si", 0.0002, 0.3341, 0.0551], ["C", 0.1667, 0.5, 0.0686], ["C", 0.3333, 0.8333, 0.0686], ["C", 0.1667, 1.0, 0.0686], ["C", 0.3333, 0.3333, 0.0686], ["C", 0.5, 0.6667, 0.0686], ["C", 0.5, 0.1667, 0.0686], ["C", 0.6667, 0.5, 0.0686], ["C", 0.8333, 0.8333, 0.0686], ["C", 0.6667, 1.0, 0.0686], ["C", 0.8333, 0.3333, 0.0686], ["C", 0.0, 0.6667, 0.0686], ["C", 0.0, 0.1667, 0.0686], ["Si", 0.1667, 0.5, 0.11], ["Si", 0.3333, 0.8333, 0.11], ["Si", 0.1667, 1.0, 0.11], ["Si", 0.3333, 0.3333, 0.11], ["Si", 0.5, 0.6667, 0.11], ["Si", 0.5, 0.1667, 0.11], ["Si", 0.6667, 0.5, 0.11], ["Si", 0.8333, 0.8333, 0.11], ["Si", 0.6667, 1.0, 0.11], ["Si", 0.8333, 0.3333, 0.11], ["Si", 0.0, 0.6667, 0.11], ["Si", 0.0, 0.1667, 0.11], ["C", 0.1667, 0.6667, 0.1238], ["C", 0.3333, 0.0, 0.1238], ["C", 0.1667, 0.1667, 0.1238], ["C", 0.3333, 0.5, 0.1238], ["C", 0.5, 0.8333, 0.1238], ["C", 0.5, 0.3333, 0.1238], ["C", 0.6667, 0.6667, 0.1238], ["C", 0.8333, 0.0, 0.1238], ["C", 0.6667, 0.1667, 0.1238], ["C", 0.8333, 0.5, 0.1238], ["C", 0.0, 0.8333, 0.1238], ["C", 0.0, 0.3333, 0.1238], ["Si", 0.1667, 0.6667, 0.165], ["Si", 0.3333, 0.0, 0.165], ["Si", 0.1667, 0.1667, 0.165], ["Si", 0.3333, 0.5, 0.165], ["Si", 0.5, 0.8333, 0.165], ["Si", 0.5, 0.3333, 0.165], ["Si", 0.6667, 0.6667, 0.165], ["Si", 0.8333, 0.0, 0.165], ["Si", 0.6667, 0.1667, 0.165], ["Si", 0.8333, 0.5, 0.165], ["Si", 0.0, 0.8333, 0.165], ["Si", 0.0, 0.3333, 0.165], ["C", 1.0, 0.5, 0.1787], ["C", 0.1667, 0.8333, 0.1787], ["C", 0.0, 0.0, 0.1787], ["C", 0.1667, 0.3333, 0.1787], ["C", 0.3333, 0.6667, 0.1787], ["C", 0.3333, 0.1667, 0.1787], ["C", 0.5, 0.5, 0.1787], ["C", 0.6667, 0.8333, 0.1787], ["C", 0.5, 1.0, 0.1787], ["C", 0.6667, 0.3333, 0.1787], ["C", 0.8333, 0.6667, 0.1787], ["C", 0.8333, 0.1667, 0.1787], ["Si", 1.0, 0.5, 0.22], ["Si", 0.1667, 0.8333, 0.22], ["Si", 0.0, 0.0, 0.22], ["Si", 0.1667, 0.3333, 0.22], ["Si", 0.3333, 0.6667, 0.22], ["Si", 0.3333, 0.1667, 0.22], ["Si", 0.5, 0.5, 0.22], ["Si", 0.6667, 0.8333, 0.22], ["Si", 0.5, 1.0, 0.22], ["Si", 0.6667, 0.3333, 0.22], ["Si", 0.8333, 0.6667, 0.22], ["Si", 0.8333, 0.1667, 0.22], ["C", 0.1667, 0.6667, 0.2338], ["C", 0.3333, 0.0, 0.2338], ["C", 0.1667, 0.1667, 0.2338], ["C", 0.3333, 0.5, 0.2338], ["C", 0.5, 0.8333, 0.2338], ["C", 0.5, 0.3333, 0.2338], ["C", 0.6667, 0.6667, 0.2338], ["C", 0.8333, 0.0, 0.2338], ["C", 0.6667, 0.1667, 0.2338], ["C", 0.8333, 0.5, 0.2338], ["C", 0.0, 0.8333, 0.2338], ["C", 0.0, 0.3333, 0.2338], ["H", 0.1667, 0.6667, 0.2572], ["H", 0.3333, 0.0, 0.2572], ["H", 0.1667, 0.1667, 0.2572], ["H", 0.3333, 0.5, 0.2572], ["H", 0.5, 0.8333, 0.2572], ["H", 0.5, 0.3333, 0.2572], ["H", 0.6667, 0.6667, 0.2572], ["H", 0.8333, 0.0, 0.2572], ["H", 0.6667, 0.1667, 0.2572], ["H", 0.8333, 0.5, 0.2572], ["H", 0.0, 0.8333, 0.2572], ["H", 0.0, 0.3333, 0.2572], ["O", 0.1475, 0.3187, 0.9635], ["O", 0.524, 0.9067, 0.8505], ["Pr", 0.5039, 0.7275, 0.8237], ["Al", 0.5034, 0.3223, 0.6536], ["O", 0.1785, 0.2633, 0.8157], ["O", 0.9137, 0.089, 0.7817], ["Pr", 0.6507, 0.3007, 0.7203], ["Pr", 0.0172, 0.188, 0.7284], ["Al", 0.5035, 0.9755, 0.884], ["Al", 0.9387, 0.3575, 0.6585], ["Al", 0.9903, 0.1265, 0.8166], ["O", 0.9587, 0.351, 0.7669], ["Pr", 0.8512, 0.7659, 0.7457], ["O", 0.0107, 0.2744, 0.6799], ["O", 0.9422, 0.9437, 0.9046], ["O", 0.6634, 0.8324, 0.9635], ["O", 0.6383, 0.3249, 0.9645], ["O", 0.7161, 0.4022, 0.7714], ["O", 0.1728, 0.8316, 0.964], ["O", 0.4141, 0.2564, 0.9151], ["O", 0.6588, 0.0056, 0.6752], ["Al", 0.5238, 0.8568, 0.9477], ["O", 0.3386, 0.1814, 0.636], ["O", 0.2621, 0.0801, 0.7912], ["Al", 0.1688, 0.3721, 0.8451], ["Al", 0.8112, 0.1758, 0.7744], ["Al", 0.9099, 0.4805, 0.7727], ["O", 0.0031, 0.0266, 0.9634], ["O", 0.9521, 0.5994, 0.7437], ["O", 0.0398, 0.7582, 0.914], ["O", 0.3607, 0.8314, 0.6789], ["O", 0.5566, 0.7235, 0.6839], ["O", 0.4825, 0.4709, 0.9644], ["Al", 0.6442, 0.4769, 0.7955], ["Pr", 0.8706, 0.7311, 0.8373], ["Al", 0.2072, 0.7147, 0.6561], ["O", 0.5185, 0.4802, 0.6347], ["O", 0.3404, 0.6876, 0.6346], ["O", 0.2702, 0.3796, 0.8753], ["Al", 0.5765, 0.5777, 0.6968], ["Pr", 0.4425, 0.0403, 0.7867], ["Al", 0.4076, 0.4803, 0.7583], ["O", 0.2572, 0.7717, 0.7993], ["O", 0.6478, 0.8305, 0.6327], ["O", 0.2511, 0.3061, 0.7523], ["O", 0.6565, 0.1616, 0.8824], ["O", 0.7402, 0.6682, 0.793], ["O", 0.8508, 0.6674, 0.6381], ["Pr", 0.293, 0.4893, 0.9225], ["Pr", 0.5183, 0.4234, 0.8752], ["O", 0.5113, 0.9892, 0.6313], ["O", 0.6637, 0.4378, 0.832], ["Al", 0.3252, 0.7183, 0.7698], ["O", 0.1761, 0.3414, 0.6337], ["O", 0.9501, 0.2194, 0.914], ["O", 0.7477, 0.4792, 0.8995], ["O", 0.8225, 0.206, 0.6344], ["Pr", 0.7775, 0.3089, 0.9245], ["Pr", 0.2827, 0.0196, 0.6919], ["O", 0.5076, 0.3953, 0.6889], ["Al", 0.1068, 0.2017, 0.6587], ["O", 0.0015, 0.5094, 0.9627], ["O", 0.4518, 0.0786, 0.7346], ["O", 0.0912, 0.8707, 0.7247], ["Pr", 0.555, 0.9072, 0.7219], ["Pr", 0.8208, 0.0212, 0.8793], ["Al", 0.1046, 0.7127, 0.7229], ["O", 0.8477, 0.6646, 0.9645], ["O", 0.6423, 0.3039, 0.6326], ["O", 0.5551, 0.5794, 0.7353], ["Pr", 0.1819, 0.0163, 0.9246], ["Pr", 0.7688, 0.7054, 0.9225], ["O", 0.3209, 0.929, 0.8921], ["O", 0.5089, 0.9969, 0.9647], ["O", 0.6602, 0.696, 0.8553], ["O", 0.0892, 0.7109, 0.8547], ["Al", 0.0889, 0.6721, 0.942], ["O", 0.264, 0.7256, 0.7356], ["O", 0.3285, 0.161, 0.967], ["O", 0.1768, 0.8359, 0.6352], ["O", 0.5692, 0.9036, 0.9113], ["O", 0.1354, 0.1237, 0.6894], ["O", 0.3637, 0.6914, 0.9626], ["O", 0.9721, 0.2461, 0.8441], ["O", 0.9238, 0.9698, 0.8371], ["Al", 0.5063, 0.8305, 0.6566], ["O", 0.7398, 0.1399, 0.7388], ["O", 0.829, 0.9368, 0.7202], ["O", 0.1808, 0.6302, 0.9131], ["O", 0.9602, 0.5448, 0.809], ["Al", 0.475, 0.313, 0.9501], ["O", 0.8284, 0.4079, 0.6784], ["Pr", 0.7896, 0.3198, 0.841], ["Al", 0.879, 0.5934, 0.6713], ["Al", 0.1675, 0.7532, 0.8888], ["O", 0.5229, 0.5788, 0.9095], ["O", 0.0338, 0.5168, 0.6358], ["Al", 0.1374, 0.6446, 0.8242], ["O", 0.0671, 0.6704, 0.684], ["O", 0.8333, 0.1732, 0.966], ["O", 0.4599, 0.4, 0.7879], ["O", 0.0049, 0.0398, 0.6355], ["O", 0.7768, 0.6492, 0.6946], ["O", 0.5091, 0.8635, 0.7733], ["O", 0.5279, 0.1764, 0.6768], ["Al", 0.2781, 0.2449, 0.7871], ["Al", 0.98, 0.1717, 0.9486], ["O", 0.7008, 0.1639, 0.8039], ["Pr", 0.8194, 0.8845, 0.6709], ["Al", 0.6358, 0.1365, 0.6532], ["O", 0.3527, 0.5783, 0.779], ["O", 0.2246, 0.552, 0.8366]]}, "structure_after_r2scan": {"lattice_angstrom": [[9.228, 5.328, 0.0], [-9.228, 5.328, 0.0], [0.0, 0.0, 45.77]], "sites_fractional": [["Si", 0.007, 0.5032, 0.5989], ["Si", 0.1691, 0.8367, 0.5998], ["Si", 0.0006, 0.0074, 0.5997], ["Si", 0.1708, 0.3353, 0.5988], ["Si", 0.3354, 0.6681, 0.5982], ["Si", 0.3339, 0.1684, 0.5999], ["Si", 0.5048, 0.4973, 0.6003], ["Si", 0.6638, 0.8319, 0.5976], ["Si", 0.4996, 0.9966, 0.5961], ["Si", 0.6624, 0.3288, 0.5972], ["Si", 0.837, 0.6663, 0.6018], ["Si", 0.8319, 0.1729, 0.5981], ["C", 0.1684, 0.6693, 0.585], ["C", 0.3335, 0.0017, 0.5854], ["C", 0.1681, 0.1678, 0.5852], ["C", 0.3376, 0.5019, 0.5861], ["C", 0.499, 0.8309, 0.5832], ["C", 0.499, 0.332, 0.5841], ["C", 0.6708, 0.6666, 0.5863], ["C", 0.8323, 0.0033, 0.5859], ["C", 0.6659, 0.1657, 0.5835], ["C", 0.8355, 0.4995, 0.5869], ["C", 0.0004, 0.8366, 0.5873], ["C", 0.0027, 0.3354, 0.5852], ["Si", 0.1669, 0.6671, 0.5438], ["Si", 0.3329, 0.0006, 0.544], ["Si", 0.1672, 0.1666, 0.544], ["Si", 0.3346, 0.5003, 0.5443], ["Si", 0.4994, 0.8323, 0.5429], ["Si", 0.4992, 0.3327, 0.5436], ["Si", 0.6676, 0.6661, 0.5445], ["Si", 0.8332, 0.0008, 0.5441], ["Si", 0.6665, 0.1664, 0.543], ["Si", 0.8337, 0.5003, 0.5444], ["Si", 0.9997, 0.8339, 0.5448], ["Si", 0.0004, 0.3336, 0.5438], ["C", 0.1667, 0.5, 0.5301], ["C", 0.3333, 0.8333, 0.5301], ["C", 0.1667, 1.0, 0.5301], ["C", 0.3333, 0.3333, 0.5301], ["C", 0.5, 0.6667, 0.5301], ["C", 0.5, 0.1667, 0.5301], ["C", 0.6667, 0.5, 0.5301], ["C", 0.8333, 0.8333, 0.5301], ["C", 0.6667, 1.0, 0.5301], ["C", 0.8333, 0.3333, 0.5301], ["C", 0.0, 0.6667, 0.5301], ["C", 0.0, 0.1667, 0.5301], ["Si", 0.1667, 0.5, 0.4887], ["Si", 0.3333, 0.8333, 0.4887], ["Si", 0.1667, 1.0, 0.4887], ["Si", 0.3333, 0.3333, 0.4887], ["Si", 0.5, 0.6667, 0.4887], ["Si", 0.5, 0.1667, 0.4887], ["Si", 0.6667, 0.5, 0.4887], ["Si", 0.8333, 0.8333, 0.4887], ["Si", 0.6667, 1.0, 0.4887], ["Si", 0.8333, 0.3333, 0.4887], ["Si", 0.0, 0.6667, 0.4887], ["Si", 0.0, 0.1667, 0.4887], ["C", 0.1667, 0.6667, 0.4749], ["C", 0.3333, 0.0, 0.4749], ["C", 0.1667, 0.1667, 0.4749], ["C", 0.3333, 0.5, 0.4749], ["C", 0.5, 0.8333, 0.4749], ["C", 0.5, 0.3333, 0.4749], ["C", 0.6667, 0.6667, 0.4749], ["C", 0.8333, 0.0, 0.4749], ["C", 0.6667, 0.1667, 0.4749], ["C", 0.8333, 0.5, 0.4749], ["C", 0.0, 0.8333, 0.4749], ["C", 0.0, 0.3333, 0.4749], ["Si", 0.1667, 0.6667, 0.4337], ["Si", 0.3333, 0.0, 0.4337], ["Si", 0.1667, 0.1667, 0.4337], ["Si", 0.3333, 0.5, 0.4337], ["Si", 0.5, 0.8333, 0.4337], ["Si", 0.5, 0.3333, 0.4337], ["Si", 0.6667, 0.6667, 0.4337], ["Si", 0.8333, 0.0, 0.4337], ["Si", 0.6667, 0.1667, 0.4337], ["Si", 0.8333, 0.5, 0.4337], ["Si", 0.0, 0.8333, 0.4337], ["Si", 0.0, 0.3333, 0.4337], ["C", 1.0, 0.5, 0.4201], ["C", 0.1667, 0.8333, 0.4201], ["C", 0.0, 0.0, 0.4201], ["C", 0.1667, 0.3333, 0.4201], ["C", 0.3333, 0.6667, 0.4201], ["C", 0.3333, 0.1667, 0.4201], ["C", 0.5, 0.5, 0.4201], ["C", 0.6667, 0.8333, 0.4201], ["C", 0.5, 1.0, 0.4201], ["C", 0.6667, 0.3333, 0.4201], ["C", 0.8333, 0.6667, 0.4201], ["C", 0.8333, 0.1667, 0.4201], ["Si", 1.0, 0.5, 0.3787], ["Si", 0.1667, 0.8333, 0.3787], ["Si", 0.0, 0.0, 0.3787], ["Si", 0.1667, 0.3333, 0.3787], ["Si", 0.3333, 0.6667, 0.3787], ["Si", 0.3333, 0.1667, 0.3787], ["Si", 0.5, 0.5, 0.3787], ["Si", 0.6667, 0.8333, 0.3787], ["Si", 0.5, 1.0, 0.3787], ["Si", 0.6667, 0.3333, 0.3787], ["Si", 0.8333, 0.6667, 0.3787], ["Si", 0.8333, 0.1667, 0.3787], ["C", 0.1667, 0.6667, 0.3649], ["C", 0.3333, 0.0, 0.3649], ["C", 0.1667, 0.1667, 0.3649], ["C", 0.3333, 0.5, 0.3649], ["C", 0.5, 0.8333, 0.3649], ["C", 0.5, 0.3333, 0.3649], ["C", 0.6667, 0.6667, 0.3649], ["C", 0.8333, 0.0, 0.3649], ["C", 0.6667, 0.1667, 0.3649], ["C", 0.8333, 0.5, 0.3649], ["C", 0.0, 0.8333, 0.3649], ["C", 0.0, 0.3333, 0.3649], ["H", 0.1667, 0.6667, 0.3415], ["H", 0.3333, 0.0, 0.3415], ["H", 0.1667, 0.1667, 0.3415], ["H", 0.3333, 0.5, 0.3415], ["H", 0.5, 0.8333, 0.3415], ["H", 0.5, 0.3333, 0.3415], ["H", 0.6667, 0.6667, 0.3415], ["H", 0.8333, 0.0, 0.3415], ["H", 0.6667, 0.1667, 0.3415], ["H", 0.8333, 0.5, 0.3415], ["H", 0.0, 0.8333, 0.3415], ["H", 0.0, 0.3333, 0.3415], ["Si", 0.9977, 0.4992, 0.9988], ["Si", 0.1673, 0.8334, 0.9997], ["Si", 0.9994, 0.003, 0.9997], ["Si", 0.1636, 0.3312, 0.9994], ["Si", 0.338, 0.6701, 0.9984], ["Si", 0.3287, 0.1618, 0.0025], ["Si", 0.4961, 0.4953, 0.9997], ["Si", 0.667, 0.8313, 0.9995], ["Si", 0.4997, 0.9989, 0.9999], ["Si", 0.6609, 0.3307, 0.0004], ["Si", 0.8346, 0.6651, 0.9994], ["Si", 0.8288, 0.166, 0.0011], ["C", 0.167, 0.6654, 0.0123], ["C", 0.3325, 0.9971, 0.0141], ["C", 0.1646, 0.167, 0.0144], ["C", 0.331, 0.4997, 0.0123], ["C", 0.5012, 0.833, 0.0139], ["C", 0.4968, 0.331, 0.0147], ["C", 0.6655, 0.6637, 0.0127], ["C", 0.8317, 0.9991, 0.0136], ["C", 0.6638, 0.1666, 0.0139], ["C", 0.8312, 0.4969, 0.0132], ["C", 0.0005, 0.8353, 0.0129], ["C", 0.9986, 0.3337, 0.0133], ["Si", 0.1669, 0.6662, 0.0543], ["Si", 0.3331, 0.9989, 0.0552], ["Si", 0.1659, 0.1668, 0.0553], ["Si", 0.3327, 0.5, 0.0544], ["Si", 0.5001, 0.833, 0.0549], ["Si", 0.4998, 0.3332, 0.0554], ["Si", 0.6663, 0.666, 0.0545], ["Si", 0.8329, 0.9994, 0.0549], ["Si", 0.666, 0.1666, 0.0551], ["Si", 0.8329, 0.499, 0.0547], ["Si", 0.0002, 0.8341, 0.0546], ["Si", 0.0, 0.3339, 0.0548], ["C", 0.1667, 0.5, 0.0686], ["C", 0.3333, 0.8333, 0.0686], ["C", 0.1667, 1.0, 0.0686], ["C", 0.3333, 0.3333, 0.0686], ["C", 0.5, 0.6667, 0.0686], ["C", 0.5, 0.1667, 0.0686], ["C", 0.6667, 0.5, 0.0686], ["C", 0.8333, 0.8333, 0.0686], ["C", 0.6667, 1.0, 0.0686], ["C", 0.8333, 0.3333, 0.0686], ["C", 0.0, 0.6667, 0.0686], ["C", 0.0, 0.1667, 0.0686], ["Si", 0.1667, 0.5, 0.11], ["Si", 0.3333, 0.8333, 0.11], ["Si", 0.1667, 1.0, 0.11], ["Si", 0.3333, 0.3333, 0.11], ["Si", 0.5, 0.6667, 0.11], ["Si", 0.5, 0.1667, 0.11], ["Si", 0.6667, 0.5, 0.11], ["Si", 0.8333, 0.8333, 0.11], ["Si", 0.6667, 1.0, 0.11], ["Si", 0.8333, 0.3333, 0.11], ["Si", 0.0, 0.6667, 0.11], ["Si", 0.0, 0.1667, 0.11], ["C", 0.1667, 0.6667, 0.1238], ["C", 0.3333, 0.0, 0.1238], ["C", 0.1667, 0.1667, 0.1238], ["C", 0.3333, 0.5, 0.1238], ["C", 0.5, 0.8333, 0.1238], ["C", 0.5, 0.3333, 0.1238], ["C", 0.6667, 0.6667, 0.1238], ["C", 0.8333, 0.0, 0.1238], ["C", 0.6667, 0.1667, 0.1238], ["C", 0.8333, 0.5, 0.1238], ["C", 0.0, 0.8333, 0.1238], ["C", 0.0, 0.3333, 0.1238], ["Si", 0.1667, 0.6667, 0.165], ["Si", 0.3333, 0.0, 0.165], ["Si", 0.1667, 0.1667, 0.165], ["Si", 0.3333, 0.5, 0.165], ["Si", 0.5, 0.8333, 0.165], ["Si", 0.5, 0.3333, 0.165], ["Si", 0.6667, 0.6667, 0.165], ["Si", 0.8333, 0.0, 0.165], ["Si", 0.6667, 0.1667, 0.165], ["Si", 0.8333, 0.5, 0.165], ["Si", 0.0, 0.8333, 0.165], ["Si", 0.0, 0.3333, 0.165], ["C", 1.0, 0.5, 0.1787], ["C", 0.1667, 0.8333, 0.1787], ["C", 0.0, 0.0, 0.1787], ["C", 0.1667, 0.3333, 0.1787], ["C", 0.3333, 0.6667, 0.1787], ["C", 0.3333, 0.1667, 0.1787], ["C", 0.5, 0.5, 0.1787], ["C", 0.6667, 0.8333, 0.1787], ["C", 0.5, 1.0, 0.1787], ["C", 0.6667, 0.3333, 0.1787], ["C", 0.8333, 0.6667, 0.1787], ["C", 0.8333, 0.1667, 0.1787], ["Si", 1.0, 0.5, 0.22], ["Si", 0.1667, 0.8333, 0.22], ["Si", 0.0, 0.0, 0.22], ["Si", 0.1667, 0.3333, 0.22], ["Si", 0.3333, 0.6667, 0.22], ["Si", 0.3333, 0.1667, 0.22], ["Si", 0.5, 0.5, 0.22], ["Si", 0.6667, 0.8333, 0.22], ["Si", 0.5, 1.0, 0.22], ["Si", 0.6667, 0.3333, 0.22], ["Si", 0.8333, 0.6667, 0.22], ["Si", 0.8333, 0.1667, 0.22], ["C", 0.1667, 0.6667, 0.2338], ["C", 0.3333, 0.0, 0.2338], ["C", 0.1667, 0.1667, 0.2338], ["C", 0.3333, 0.5, 0.2338], ["C", 0.5, 0.8333, 0.2338], ["C", 0.5, 0.3333, 0.2338], ["C", 0.6667, 0.6667, 0.2338], ["C", 0.8333, 0.0, 0.2338], ["C", 0.6667, 0.1667, 0.2338], ["C", 0.8333, 0.5, 0.2338], ["C", 0.0, 0.8333, 0.2338], ["C", 0.0, 0.3333, 0.2338], ["H", 0.1667, 0.6667, 0.2572], ["H", 0.3333, 0.0, 0.2572], ["H", 0.1667, 0.1667, 0.2572], ["H", 0.3333, 0.5, 0.2572], ["H", 0.5, 0.8333, 0.2572], ["H", 0.5, 0.3333, 0.2572], ["H", 0.6667, 0.6667, 0.2572], ["H", 0.8333, 0.0, 0.2572], ["H", 0.6667, 0.1667, 0.2572], ["H", 0.8333, 0.5, 0.2572], ["H", 0.0, 0.8333, 0.2572], ["H", 0.0, 0.3333, 0.2572], ["O", 0.1457, 0.3176, 0.9629], ["O", 0.5219, 0.9127, 0.8507], ["Pr", 0.4872, 0.7206, 0.8251], ["Al", 0.501, 0.3174, 0.6538], ["O", 0.1728, 0.2574, 0.8164], ["O", 0.9072, 0.0793, 0.7823], ["Pr", 0.6504, 0.2875, 0.7199], ["Pr", 0.0099, 0.1765, 0.7285], ["Al", 0.501, 0.9767, 0.8846], ["Al", 0.9398, 0.3522, 0.6585], ["Al", 0.985, 0.1182, 0.8171], ["O", 0.9489, 0.3365, 0.766], ["Pr", 0.8486, 0.7512, 0.7444], ["O", 0.007, 0.2659, 0.6805], ["O", 0.9355, 0.9487, 0.9074], ["O", 0.6616, 0.829, 0.9634], ["O", 0.6359, 0.3211, 0.9639], ["O", 0.7093, 0.3916, 0.7701], ["O", 0.1695, 0.8303, 0.9636], ["O", 0.4032, 0.2561, 0.9149], ["O", 0.6561, 0.0004, 0.6753], ["Al", 0.5223, 0.8536, 0.9474], ["O", 0.3357, 0.1782, 0.6361], ["O", 0.255, 0.0724, 0.7923], ["Al", 0.163, 0.3676, 0.8454], ["Al", 0.8019, 0.1614, 0.7738], ["Al", 0.9032, 0.4677, 0.7723], ["O", 0.0039, 0.027, 0.9636], ["O", 0.9484, 0.5849, 0.7428], ["O", 0.0347, 0.7584, 0.9134], ["O", 0.3572, 0.8259, 0.6791], ["O", 0.5534, 0.7177, 0.6839], ["O", 0.4808, 0.4686, 0.9641], ["Al", 0.6416, 0.4675, 0.7952], ["Pr", 0.8602, 0.7227, 0.8371], ["Al", 0.204, 0.7089, 0.6559], ["O", 0.5166, 0.4759, 0.635], ["O", 0.3388, 0.6856, 0.6345], ["O", 0.2686, 0.3808, 0.8753], ["Al", 0.5728, 0.5717, 0.697], ["Pr", 0.4321, 0.025, 0.7848], ["Al", 0.4034, 0.4718, 0.7586], ["O", 0.2476, 0.7599, 0.7982], ["O", 0.6461, 0.8274, 0.6328], ["O", 0.2451, 0.2973, 0.7526], ["O", 0.657, 0.1637, 0.8834], ["O", 0.7501, 0.6587, 0.7917], ["O", 0.8491, 0.6644, 0.6382], ["Pr", 0.2872, 0.4878, 0.9227], ["Pr", 0.5179, 0.4293, 0.8762], ["O", 0.5103, 0.9864, 0.6315], ["O", 0.6566, 0.43, 0.8322], ["Al", 0.3191, 0.703, 0.7697], ["O", 0.1676, 0.3333, 0.6341], ["O", 0.9521, 0.2275, 0.9137], ["O", 0.7408, 0.4852, 0.9015], ["O", 0.8211, 0.2024, 0.6344], ["Pr", 0.7827, 0.3153, 0.9252], ["Pr", 0.2812, 0.0111, 0.692], ["O", 0.5073, 0.3898, 0.6894], ["Al", 0.1021, 0.1925, 0.6589], ["O", 0.9973, 0.5072, 0.9622], ["O", 0.4464, 0.0647, 0.7337], ["O", 0.0936, 0.8591, 0.7254], ["Pr", 0.5501, 0.892, 0.7216], ["Pr", 0.8191, 0.0272, 0.8799], ["Al", 0.1034, 0.7001, 0.7227], ["O", 0.8489, 0.6633, 0.9645], ["O", 0.6394, 0.2994, 0.6326], ["O", 0.5501, 0.5769, 0.7354], ["Pr", 0.1791, 0.0131, 0.9257], ["Pr", 0.7641, 0.7087, 0.924], ["O", 0.3176, 0.9276, 0.8926], ["O", 0.5056, 0.9918, 0.9645], ["O", 0.6424, 0.6797, 0.8536], ["O", 0.0831, 0.7125, 0.8538], ["Al", 0.0811, 0.6709, 0.9416], ["O", 0.2607, 0.7057, 0.735], ["O", 0.3276, 0.1588, 0.9668], ["O", 0.1748, 0.8316, 0.6354], ["O", 0.5713, 0.9053, 0.9112], ["O", 0.1254, 0.1082, 0.6893], ["O", 0.3622, 0.6877, 0.9621], ["O", 0.9648, 0.2402, 0.8443], ["O", 0.9154, 0.9628, 0.8383], ["Al", 0.5047, 0.8286, 0.6563], ["O", 0.7346, 0.1267, 0.7378], ["O", 0.8258, 0.9277, 0.7204], ["O", 0.172, 0.6265, 0.9126], ["O", 0.951, 0.5285, 0.8092], ["Al", 0.4721, 0.3109, 0.9496], ["O", 0.8259, 0.4, 0.6784], ["Pr", 0.773, 0.3011, 0.8398], ["Al", 0.8756, 0.5858, 0.671], ["Al", 0.1616, 0.7525, 0.8883], ["O", 0.5204, 0.5878, 0.9101], ["O", 0.0318, 0.5121, 0.6358], ["Al", 0.1274, 0.6375, 0.824], ["O", 0.0634, 0.6624, 0.6837], ["O", 0.8322, 0.1713, 0.9654], ["O", 0.457, 0.3907, 0.7875], ["O", 0.9983, 0.0319, 0.6357], ["O", 0.774, 0.6434, 0.6944], ["O", 0.5013, 0.8493, 0.7731], ["O", 0.5242, 0.1707, 0.6766], ["Al", 0.2732, 0.2379, 0.7877], ["Al", 0.9779, 0.1688, 0.9477], ["O", 0.6847, 0.1508, 0.802], ["Pr", 0.8153, 0.8767, 0.6708], ["Al", 0.6351, 0.1333, 0.6533], ["O", 0.3485, 0.5664, 0.7807], ["O", 0.2174, 0.5488, 0.8373]]}, "definitions": "The barrier for holes is the channel's valence edge less the insulator's, and that for electrons is the insulator's conduction edge less the channel's. By our own rule, the glass's valence edge passes over one filled level for every 20 anions, which in oxides usually puts it 0.2 to 0.7 eV under the highest, and with nitrogen can put it further. Its conduction edge passes over up to as many empty levels that are spread over fewer than ten atoms.", "run_times": ["r²SCAN and HSE06 on the channel's crystal in our DFT code (8 atoms): 8 s on 16 vCPUs (Intel Xeon).", "melt, quench and vibrations of the glass with PET-MAD, 6 runs (105 atoms): 2,130 to 2,552 s each on 4 vCPUs (AMD EPYC).", "r²SCAN relaxation of the glass in our DFT code, 6 runs (105 atoms): 150 to 435 s each on 16 vCPUs (AMD EPYC, Intel Xeon).", "levels of the glass in our DFT code, once with HSE06 and twice with dielectric-dependent PBE0, 6 runs (105 atoms): 235 to 330 s each on 16 vCPUs (AMD EPYC).", "melt and quench of the insulator on the channel with PET-MAD, 10 runs (280 atoms): 670 to 3,869 s each on 16 vCPUs (AMD EPYC, Intel Xeon).", "r²SCAN relaxation of the stack in our DFT code, 10 runs (376 atoms): 255 to 521 s each on 16 vCPUs (AMD EPYC, Intel Xeon)."]}